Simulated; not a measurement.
{"series": "A molecule breaks one of a surface atom's bonds (the etchant: HF; the proton's relay: HF; the atom's end groups: F(OH); the atom's bonds to the solid: 2; the kind of bond: one to the solid)", "what_changes": "the surface and its site", "about": "These values are gathered from the members' own records, and the series may have further members that aren't given here. A pair of members is compared in the methods that have both. The methods disagree on it if two put it in opposite orders, each by more than any stated margin, and it's otherwise too close to tell if one is within that margin. Signs are counted likewise. A percentage is null where the mean size is within the margin. Agreement between methods doesn't show that they're right.", "quantities": [{"quantity": "the barrier from the lowest earlier minimum on the surface to the saddle, in eV", "methods_and_checks": ["Plane-wave PAW DFT on slabs in the DFT code, with no zero-point terms. A learned potential proposed the structures, r²SCAN+rVV10 converged them, and any other method is a single point on those. Where 17 saddles from the same search were set against experiments, mostly for small molecules on silicon and metals, r²SCAN+rVV10's energy from the gas was off by 0.38 eV on average (70% of their mean size), and too low in 16. Against seven measured activation energies of eliminations from silanes, halodisilanes and germanes in the gas, r²SCAN+rVV10 with zero-point terms was off by 0.18 eV on average (8%), and missed our mark on the changes between like reactions (0.28 eV off, or about 100% of their mean size). On those molecules ωB97M-V (7%) and CCSD(T) (5%) met our marks. The highest step of one atom's removal didn't predict the measured activation energies of eight whole etches of Si and SiO₂, and missed our mark. Three of those, all by halogens or their atoms, had a stage for which no path to a stable product was found, and the other five were off by 0.8 eV on average (about 80%). RPBE has no dispersion term, so can put a state that dispersion binds, as it does a large adsorbed molecule, far too high. The methods' agreement is therefore also counted without it. A value “on a cluster” is a hybrid's on the slab, corrected to the named method on a cluster that is cut from it, and so isn't independent of that hybrid's."], "members": [{"member": "amorphous SiO₂ with 4.1 OH per nm²; site 2; (*O)₂SiF(OH); bond to *O (a back bond)", "note": "Its own record lists a doubt.", "r²SCAN+rVV10": 0.82, "CCSD(T) on a cluster": 1.08, "HSE06-D3(BJ)": 0.98, "rev-vdW-DF2": 0.86, "RPBE": 1.05, "ωB97M-V": 0.97}, {"member": "α-quartz SiO₂(0001) with 9.7 geminal silanols per nm²; site 1; (*O)₂SiF(OH); bond to *O (a back bond)", "note": "Its own record lists a doubt. Its saddle is very loose, or another motion's. A proton is held on the way by the surface's own O, so the surface helps this path as a base or a relay would. The relay gives its proton to a neighbouring silanol, which delivers it at saddle 3, without the relay. Over saddle 2 the five-coordinate Si pseudorotates, which puts the leaving O on its axis, while the relay moves to another silanol. ", "r²SCAN+rVV10": 1.18, "CCSD(T) on a cluster": 1.39, "HSE06-D3(BJ)": 1.37, "rev-vdW-DF2": 1.25, "RPBE": 1.52, "ωB97M-V": 1.28}], "agreement": {"margin": 0.03, "all methods but CCSD(T) on a cluster and RPBE": {"on_each_member's_sign": {"agree": 2, "disagree": 0}, "on_each_pair's_order": {"agree": 1, "disagree": 0}}, "all methods": {"on_each_member's_sign": {"agree": 2, "disagree": 0}, "on_each_pair's_order": {"agree": 1, "disagree": 0}}, "HSE06-D3(BJ) against r²SCAN+rVV10": {"on_each_member's_sign": {"agree": 2, "disagree": 0}, "on_each_pair's_order": {"agree": 1, "disagree": 0}, "mean_difference": 0.175, "mean_absolute_difference_as_percent_of_the_mean_size": 17.5, "mean_absolute_difference_in_changes_between_members_as_percent_of_their_mean_size": 8.3}, "rev-vdW-DF2 against r²SCAN+rVV10": {"on_each_member's_sign": {"agree": 2, "disagree": 0}, "on_each_pair's_order": {"agree": 1, "disagree": 0}, "mean_difference": 0.055, "mean_absolute_difference_as_percent_of_the_mean_size": 5.5, "mean_absolute_difference_in_changes_between_members_as_percent_of_their_mean_size": 8.3}, "ωB97M-V against r²SCAN+rVV10": {"on_each_member's_sign": {"agree": 2, "disagree": 0}, "on_each_pair's_order": {"agree": 1, "disagree": 0}, "mean_difference": 0.125, "mean_absolute_difference_as_percent_of_the_mean_size": 12.5, "mean_absolute_difference_in_changes_between_members_as_percent_of_their_mean_size": 13.9}, "CCSD(T) on a cluster against r²SCAN+rVV10": {"on_each_member's_sign": {"agree": 2, "disagree": 0}, "on_each_pair's_order": {"agree": 1, "disagree": 0}, "mean_difference": 0.235, "mean_absolute_difference_as_percent_of_the_mean_size": 23.5, "mean_absolute_difference_in_changes_between_members_as_percent_of_their_mean_size": 13.9}, "RPBE against r²SCAN+rVV10": {"on_each_member's_sign": {"agree": 2, "disagree": 0}, "on_each_pair's_order": {"agree": 1, "disagree": 0}, "mean_difference": 0.285, "mean_absolute_difference_as_percent_of_the_mean_size": 28.5, "mean_absolute_difference_in_changes_between_members_as_percent_of_their_mean_size": 30.6}}}, {"quantity": "the largest rise on the whole way from the reactants to the products, any desorption included, in eV", "methods_and_checks": ["Plane-wave PAW DFT on slabs in the DFT code, with no zero-point terms. A learned potential proposed the structures, r²SCAN+rVV10 converged them, and any other method is a single point on those. Where 17 saddles from the same search were set against experiments, mostly for small molecules on silicon and metals, r²SCAN+rVV10's energy from the gas was off by 0.38 eV on average (70% of their mean size), and too low in 16. Against seven measured activation energies of eliminations from silanes, halodisilanes and germanes in the gas, r²SCAN+rVV10 with zero-point terms was off by 0.18 eV on average (8%), and missed our mark on the changes between like reactions (0.28 eV off, or about 100% of their mean size). On those molecules ωB97M-V (7%) and CCSD(T) (5%) met our marks. The highest step of one atom's removal didn't predict the measured activation energies of eight whole etches of Si and SiO₂, and missed our mark. Three of those, all by halogens or their atoms, had a stage for which no path to a stable product was found, and the other five were off by 0.8 eV on average (about 80%). RPBE has no dispersion term, so can put a state that dispersion binds, as it does a large adsorbed molecule, far too high. The methods' agreement is therefore also counted without it. A value “on a cluster” is a hybrid's on the slab, corrected to the named method on a cluster that is cut from it, and so isn't independent of that hybrid's."], "members": [{"member": "amorphous SiO₂ with 4.1 OH per nm²; site 2; (*O)₂SiF(OH); bond to *O (a back bond)", "note": "Its own record lists a doubt. It includes the relay's own desorption. In r²SCAN+rVV10 its surface after the step lies 0.38 eV above the lowest product found, so a better way to the gas may need up to that much less.", "r²SCAN+rVV10": 0.91, "CCSD(T) on a cluster": 1.08, "HSE06-D3(BJ)": 0.98, "rev-vdW-DF2": 0.87, "RPBE": 1.05, "ωB97M-V": 0.97}, {"member": "α-quartz SiO₂(0001) with 9.7 geminal silanols per nm²; site 1; (*O)₂SiF(OH); bond to *O (a back bond)", "note": "Its own record lists a doubt. Its saddle is very loose, or another motion's. A proton is held on the way by the surface's own O, so the surface helps this path as a base or a relay would. The relay gives its proton to a neighbouring silanol, which delivers it at saddle 3, without the relay. Over saddle 2 the five-coordinate Si pseudorotates, which puts the leaving O on its axis, while the relay moves to another silanol. ", "r²SCAN+rVV10": 1.18, "CCSD(T) on a cluster": 1.39, "HSE06-D3(BJ)": 1.37, "rev-vdW-DF2": 1.25, "RPBE": 1.52, "ωB97M-V": 1.28}], "agreement": {"margin": 0.03, "all methods but CCSD(T) on a cluster and RPBE": {"on_each_member's_sign": {"agree": 2, "disagree": 0}, "on_each_pair's_order": {"agree": 1, "disagree": 0}}, "all methods": {"on_each_member's_sign": {"agree": 2, "disagree": 0}, "on_each_pair's_order": {"agree": 1, "disagree": 0}}, "HSE06-D3(BJ) against r²SCAN+rVV10": {"on_each_member's_sign": {"agree": 2, "disagree": 0}, "on_each_pair's_order": {"agree": 1, "disagree": 0}, "mean_difference": 0.13, "mean_absolute_difference_as_percent_of_the_mean_size": 12.4, "mean_absolute_difference_in_changes_between_members_as_percent_of_their_mean_size": 44.4}, "rev-vdW-DF2 against r²SCAN+rVV10": {"on_each_member's_sign": {"agree": 2, "disagree": 0}, "on_each_pair's_order": {"agree": 1, "disagree": 0}, "mean_difference": 0.015, "mean_absolute_difference_as_percent_of_the_mean_size": 5.3, "mean_absolute_difference_in_changes_between_members_as_percent_of_their_mean_size": 40.7}, "ωB97M-V against r²SCAN+rVV10": {"on_each_member's_sign": {"agree": 2, "disagree": 0}, "on_each_pair's_order": {"agree": 1, "disagree": 0}, "mean_difference": 0.08, "mean_absolute_difference_as_percent_of_the_mean_size": 7.7, "mean_absolute_difference_in_changes_between_members_as_percent_of_their_mean_size": 14.8}, "CCSD(T) on a cluster against r²SCAN+rVV10": {"on_each_member's_sign": {"agree": 2, "disagree": 0}, "on_each_pair's_order": {"agree": 1, "disagree": 0}, "mean_difference": 0.19, "mean_absolute_difference_as_percent_of_the_mean_size": 18.2, "mean_absolute_difference_in_changes_between_members_as_percent_of_their_mean_size": 14.8}, "RPBE against r²SCAN+rVV10": {"on_each_member's_sign": {"agree": 2, "disagree": 0}, "on_each_pair's_order": {"agree": 1, "disagree": 0}, "mean_difference": 0.24, "mean_absolute_difference_as_percent_of_the_mean_size": 23.0, "mean_absolute_difference_in_changes_between_members_as_percent_of_their_mean_size": 74.1}}}, {"quantity": "the saddle's energy from the gas, in eV", "methods_and_checks": ["Plane-wave PAW DFT on slabs in the DFT code, with no zero-point terms. A learned potential proposed the structures, r²SCAN+rVV10 converged them, and any other method is a single point on those. Where 17 saddles from the same search were set against experiments, mostly for small molecules on silicon and metals, r²SCAN+rVV10's energy from the gas was off by 0.38 eV on average (70% of their mean size), and too low in 16. Against seven measured activation energies of eliminations from silanes, halodisilanes and germanes in the gas, r²SCAN+rVV10 with zero-point terms was off by 0.18 eV on average (8%), and missed our mark on the changes between like reactions (0.28 eV off, or about 100% of their mean size). On those molecules ωB97M-V (7%) and CCSD(T) (5%) met our marks. The highest step of one atom's removal didn't predict the measured activation energies of eight whole etches of Si and SiO₂, and missed our mark. Three of those, all by halogens or their atoms, had a stage for which no path to a stable product was found, and the other five were off by 0.8 eV on average (about 80%). RPBE has no dispersion term, so can put a state that dispersion binds, as it does a large adsorbed molecule, far too high. The methods' agreement is therefore also counted without it. A value “on a cluster” is a hybrid's on the slab, corrected to the named method on a cluster that is cut from it, and so isn't independent of that hybrid's."], "members": [{"member": "amorphous SiO₂ with 4.1 OH per nm²; site 2; (*O)₂SiF(OH); bond to *O (a back bond)", "note": "Its own record lists a doubt.", "r²SCAN+rVV10": -0.44, "CCSD(T) on a cluster": 0.02, "HSE06-D3(BJ)": -0.08, "rev-vdW-DF2": -0.22, "RPBE": 0.68, "ωB97M-V": -0.14}, {"member": "α-quartz SiO₂(0001) with 9.7 geminal silanols per nm²; site 1; (*O)₂SiF(OH); bond to *O (a back bond)", "note": "Its own record lists a doubt. Its saddle is very loose, or another motion's. A proton is held on the way by the surface's own O, so the surface helps this path as a base or a relay would. The relay gives its proton to a neighbouring silanol, which delivers it at saddle 3, without the relay. Over saddle 2 the five-coordinate Si pseudorotates, which puts the leaving O on its axis, while the relay moves to another silanol. ", "r²SCAN+rVV10": -0.01, "CCSD(T) on a cluster": 0.41, "HSE06-D3(BJ)": 0.28, "rev-vdW-DF2": 0.15, "RPBE": 0.86, "ωB97M-V": 0.27}], "agreement": {"margin": 0.03, "all methods but CCSD(T) on a cluster and RPBE": {"on_each_member's_sign": {"agree": 1, "disagree": 0, "too_close_to_tell": 1}, "on_each_pair's_order": {"agree": 1, "disagree": 0}}, "all methods": {"on_each_member's_sign": {"agree": 0, "disagree": 1, "too_close_to_tell": 1}, "on_each_pair's_order": {"agree": 1, "disagree": 0}}, "HSE06-D3(BJ) against r²SCAN+rVV10": {"on_each_member's_sign": {"agree": 1, "disagree": 0, "too_close_to_tell": 1}, "on_each_pair's_order": {"agree": 1, "disagree": 0}, "mean_difference": 0.325, "mean_absolute_difference_as_percent_of_the_mean_size": 144.4, "mean_absolute_difference_in_changes_between_members_as_percent_of_their_mean_size": 16.3}, "rev-vdW-DF2 against r²SCAN+rVV10": {"on_each_member's_sign": {"agree": 1, "disagree": 0, "too_close_to_tell": 1}, "on_each_pair's_order": {"agree": 1, "disagree": 0}, "mean_difference": 0.19, "mean_absolute_difference_as_percent_of_the_mean_size": 84.4, "mean_absolute_difference_in_changes_between_members_as_percent_of_their_mean_size": 14.0}, "ωB97M-V against r²SCAN+rVV10": {"on_each_member's_sign": {"agree": 1, "disagree": 0, "too_close_to_tell": 1}, "on_each_pair's_order": {"agree": 1, "disagree": 0}, "mean_difference": 0.29, "mean_absolute_difference_as_percent_of_the_mean_size": 128.9, "mean_absolute_difference_in_changes_between_members_as_percent_of_their_mean_size": 4.7}, "CCSD(T) on a cluster against r²SCAN+rVV10": {"on_each_member's_sign": {"agree": 0, "disagree": 0, "too_close_to_tell": 2}, "on_each_pair's_order": {"agree": 1, "disagree": 0}, "mean_difference": 0.44, "mean_absolute_difference_as_percent_of_the_mean_size": 195.6, "mean_absolute_difference_in_changes_between_members_as_percent_of_their_mean_size": 9.3}, "RPBE against r²SCAN+rVV10": {"on_each_member's_sign": {"agree": 0, "disagree": 1, "too_close_to_tell": 1}, "on_each_pair's_order": {"agree": 1, "disagree": 0}, "mean_difference": 0.995, "mean_absolute_difference_as_percent_of_the_mean_size": 442.2, "mean_absolute_difference_in_changes_between_members_as_percent_of_their_mean_size": 58.1}}}, {"quantity": "the adsorption energy, in eV", "methods_and_checks": ["Plane-wave PAW DFT on slabs in the DFT code, with no zero-point terms. A learned potential proposed the structures, r²SCAN+rVV10 converged them, and any other method is a single point on those. Where 17 saddles from the same search were set against experiments, mostly for small molecules on silicon and metals, r²SCAN+rVV10's energy from the gas was off by 0.38 eV on average (70% of their mean size), and too low in 16. Against seven measured activation energies of eliminations from silanes, halodisilanes and germanes in the gas, r²SCAN+rVV10 with zero-point terms was off by 0.18 eV on average (8%), and missed our mark on the changes between like reactions (0.28 eV off, or about 100% of their mean size). On those molecules ωB97M-V (7%) and CCSD(T) (5%) met our marks. The highest step of one atom's removal didn't predict the measured activation energies of eight whole etches of Si and SiO₂, and missed our mark. Three of those, all by halogens or their atoms, had a stage for which no path to a stable product was found, and the other five were off by 0.8 eV on average (about 80%). RPBE has no dispersion term, so can put a state that dispersion binds, as it does a large adsorbed molecule, far too high. The methods' agreement is therefore also counted without it. A value “on a cluster” is a hybrid's on the slab, corrected to the named method on a cluster that is cut from it, and so isn't independent of that hybrid's."], "members": [{"member": "amorphous SiO₂ with 4.1 OH per nm²; site 2; (*O)₂SiF(OH); bond to *O (a back bond)", "note": "Its own record lists a doubt.", "r²SCAN+rVV10": -1.26, "CCSD(T) on a cluster": -1.06, "HSE06-D3(BJ)": -1.06, "rev-vdW-DF2": -1.08, "RPBE": -0.37, "ωB97M-V": -1.11}, {"member": "α-quartz SiO₂(0001) with 9.7 geminal silanols per nm²; site 1; (*O)₂SiF(OH); bond to *O (a back bond)", "note": "Its own record lists a doubt.", "r²SCAN+rVV10": -1.19, "CCSD(T) on a cluster": -0.98, "HSE06-D3(BJ)": -1.09, "rev-vdW-DF2": -1.1, "RPBE": -0.66, "ωB97M-V": -1.01}], "agreement": {"margin": 0.03, "all methods but CCSD(T) on a cluster and RPBE": {"on_each_member's_sign": {"agree": 2, "disagree": 0}, "on_each_pair's_order": {"agree": 0, "disagree": 0, "too_close_to_tell": 1}}, "all methods": {"on_each_member's_sign": {"agree": 2, "disagree": 0}, "on_each_pair's_order": {"agree": 0, "disagree": 1}}, "HSE06-D3(BJ) against r²SCAN+rVV10": {"on_each_member's_sign": {"agree": 2, "disagree": 0}, "on_each_pair's_order": {"agree": 0, "disagree": 0, "too_close_to_tell": 1}, "mean_difference": 0.15, "mean_absolute_difference_as_percent_of_the_mean_size": 12.2, "mean_absolute_difference_in_changes_between_members_as_percent_of_their_mean_size": 142.9}, "rev-vdW-DF2 against r²SCAN+rVV10": {"on_each_member's_sign": {"agree": 2, "disagree": 0}, "on_each_pair's_order": {"agree": 0, "disagree": 0, "too_close_to_tell": 1}, "mean_difference": 0.135, "mean_absolute_difference_as_percent_of_the_mean_size": 11.0, "mean_absolute_difference_in_changes_between_members_as_percent_of_their_mean_size": 128.6}, "ωB97M-V against r²SCAN+rVV10": {"on_each_member's_sign": {"agree": 2, "disagree": 0}, "on_each_pair's_order": {"agree": 1, "disagree": 0}, "mean_difference": 0.165, "mean_absolute_difference_as_percent_of_the_mean_size": 13.5, "mean_absolute_difference_in_changes_between_members_as_percent_of_their_mean_size": 42.9}, "CCSD(T) on a cluster against r²SCAN+rVV10": {"on_each_member's_sign": {"agree": 2, "disagree": 0}, "on_each_pair's_order": {"agree": 1, "disagree": 0}, "mean_difference": 0.205, "mean_absolute_difference_as_percent_of_the_mean_size": 16.7, "mean_absolute_difference_in_changes_between_members_as_percent_of_their_mean_size": 14.3}, "RPBE against r²SCAN+rVV10": {"on_each_member's_sign": {"agree": 2, "disagree": 0}, "on_each_pair's_order": {"agree": 0, "disagree": 1}, "mean_difference": 0.71, "mean_absolute_difference_as_percent_of_the_mean_size": 58.0, "mean_absolute_difference_in_changes_between_members_as_percent_of_their_mean_size": 514.3}}}, {"quantity": "the reaction energy, in eV", "methods_and_checks": ["Plane-wave PAW DFT on slabs in the DFT code, with no zero-point terms. A learned potential proposed the structures, r²SCAN+rVV10 converged them, and any other method is a single point on those. Where 17 saddles from the same search were set against experiments, mostly for small molecules on silicon and metals, r²SCAN+rVV10's energy from the gas was off by 0.38 eV on average (70% of their mean size), and too low in 16. Against seven measured activation energies of eliminations from silanes, halodisilanes and germanes in the gas, r²SCAN+rVV10 with zero-point terms was off by 0.18 eV on average (8%), and missed our mark on the changes between like reactions (0.28 eV off, or about 100% of their mean size). On those molecules ωB97M-V (7%) and CCSD(T) (5%) met our marks. The highest step of one atom's removal didn't predict the measured activation energies of eight whole etches of Si and SiO₂, and missed our mark. Three of those, all by halogens or their atoms, had a stage for which no path to a stable product was found, and the other five were off by 0.8 eV on average (about 80%). RPBE has no dispersion term, so can put a state that dispersion binds, as it does a large adsorbed molecule, far too high. The methods' agreement is therefore also counted without it. A value “on a cluster” is a hybrid's on the slab, corrected to the named method on a cluster that is cut from it, and so isn't independent of that hybrid's."], "members": [{"member": "amorphous SiO₂ with 4.1 OH per nm²; site 2; (*O)₂SiF(OH); bond to *O (a back bond)", "note": "Its own record lists a doubt. It's to the lowest product found, which is at another bond or site than the path. The path's own is -0.35 eV in r²SCAN+rVV10.", "r²SCAN+rVV10": -0.73, "CCSD(T) on a cluster": -0.65, "HSE06-D3(BJ)": -0.62, "rev-vdW-DF2": -0.68, "RPBE": -0.55, "ωB97M-V": -0.69}, {"member": "α-quartz SiO₂(0001) with 9.7 geminal silanols per nm²; site 1; (*O)₂SiF(OH); bond to *O (a back bond)", "note": "Its own record lists a doubt. It's to the lowest product found. The path's own is -0.06 eV in r²SCAN+rVV10.", "r²SCAN+rVV10": -0.4, "CCSD(T) on a cluster": -0.29, "HSE06-D3(BJ)": -0.22, "rev-vdW-DF2": -0.25, "RPBE": -0.04, "ωB97M-V": -0.33}], "agreement": {"margin": 0.03, "all methods but CCSD(T) on a cluster and RPBE": {"on_each_member's_sign": {"agree": 2, "disagree": 0}, "on_each_pair's_order": {"agree": 1, "disagree": 0}}, "all methods": {"on_each_member's_sign": {"agree": 2, "disagree": 0}, "on_each_pair's_order": {"agree": 1, "disagree": 0}}, "HSE06-D3(BJ) against r²SCAN+rVV10": {"on_each_member's_sign": {"agree": 2, "disagree": 0}, "on_each_pair's_order": {"agree": 1, "disagree": 0}, "mean_difference": 0.145, "mean_absolute_difference_as_percent_of_the_mean_size": 25.7, "mean_absolute_difference_in_changes_between_members_as_percent_of_their_mean_size": 21.2}, "rev-vdW-DF2 against r²SCAN+rVV10": {"on_each_member's_sign": {"agree": 2, "disagree": 0}, "on_each_pair's_order": {"agree": 1, "disagree": 0}, "mean_difference": 0.1, "mean_absolute_difference_as_percent_of_the_mean_size": 17.7, "mean_absolute_difference_in_changes_between_members_as_percent_of_their_mean_size": 30.3}, "ωB97M-V against r²SCAN+rVV10": {"on_each_member's_sign": {"agree": 2, "disagree": 0}, "on_each_pair's_order": {"agree": 1, "disagree": 0}, "mean_difference": 0.055, "mean_absolute_difference_as_percent_of_the_mean_size": 9.7, "mean_absolute_difference_in_changes_between_members_as_percent_of_their_mean_size": 9.1}, "CCSD(T) on a cluster against r²SCAN+rVV10": {"on_each_member's_sign": {"agree": 2, "disagree": 0}, "on_each_pair's_order": {"agree": 1, "disagree": 0}, "mean_difference": 0.095, "mean_absolute_difference_as_percent_of_the_mean_size": 16.8, "mean_absolute_difference_in_changes_between_members_as_percent_of_their_mean_size": 9.1}, "RPBE against r²SCAN+rVV10": {"on_each_member's_sign": {"agree": 2, "disagree": 0}, "on_each_pair's_order": {"agree": 1, "disagree": 0}, "mean_difference": 0.27, "mean_absolute_difference_as_percent_of_the_mean_size": 47.8, "mean_absolute_difference_in_changes_between_members_as_percent_of_their_mean_size": 54.5}}}]}